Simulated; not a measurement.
{"formula": "V2OF7", "space_group": "Cm", "property": "magnetic ground state among collinear orders", "method": {"name": "r²SCAN+U+rVV10 (U = 1 eV on V)", "program": "dft", "known_error": "On oxides and halides with a U in our tests, it told rightly whether a magnet has a net moment or is an antiferromagnet in 158 of 184, missed measured ordered moments by 0.3 μB on average, and gave an order to 10 of 11 that really have none. Its competing phases and elements may have used any of our builds. Put on one zero, their energies agreed within 0.13 meV per atom in nine of ten, but about one magnetic run in fifty ended in another state."}, "notes": ["The moments are spins alone, and a site's is that within a sphere whose radius is about 0.4 of its atom's shortest bond.", "A label such as V2 counts that element's sites, in the structure's order.", "In our tests on five chlorides and bromides, the gap in r²SCAN with a U was up to 1.5 eV too narrow. We have tested no fluoride, whose gap may be several eV too narrow.", "A U can give moments to a compound with one d electron that really has none, as it does the metal SrVO₃, and VO₂, whose ions really pair."], "caution": "Some of these results are doubtful; see the notes after them.", "structure": {"cell": {"a": 9.655, "b": 5.97, "c": 7.043, "beta": 135.95}, "sites": [["V", "2a", 0, 0, 0], ["V", "2a", 0.4899, 0, 0.4604], ["O", "2a", 0.1154, 0, 0.3063], ["F", "2a", 0.2363, 0, 0.076], ["F", "2a", 0.6308, 0, 0.391], ["F", "2a", 0.7359, 0, 0.8452], ["F", "4b", 0.4425, 0.269, 0.4855], ["F", "4b", 0.4557, 0.2282, 0.8817]], "relaxed_in": "r²SCAN+U+rVV10 (U = 1 eV on V)", "starting_structure": "a calculated one from the Alexandria database"}, "values": {"magnetic_order": "ferromagnetic", "kind_of_order_is_decided_in_this_method": false, "net_moment_μB_per_formula_unit": 1.0, "magnetisation_T": 0.083, "site_moments_μB": {"V2": 0.73, "F2": 0.04, "F4": -0.03}, "list_of_orders": [{"order": "spins opposed in half of the V2–V2 pairs at 5.68 Å, half at 5.74 Å and all at 7.04 Å", "energy_meV_per_magnetic_atom": -0.2}, {"order": "spins opposed in half of the V2–V2 pairs at 5.68 Å, half at 5.74 Å and none at 7.04 Å", "energy_meV_per_magnetic_atom": -0.2}, {"order": "spins opposed in none of the V2–V2 pairs at 5.68 Å, all at 5.74 Å and all at 7.04 Å", "energy_meV_per_magnetic_atom": -0.2}, {"order": "spins opposed in all of the V2–V2 pairs at 5.68 Å, none at 5.74 Å and all at 7.04 Å", "energy_meV_per_magnetic_atom": -0.2}, {"order": "parallel spins", "energy_meV_per_magnetic_atom": 0}]}, "ground_state": {"method": "r²SCAN+U+rVV10", "program": "dft", "energy_above_hull_meV_per_atom": 74}, "notes_on_the_results": {"notes": ["By their coarse meshes of k-points, the list's energies can be several meV off.", "The lowest orders that were compared lie within 1 meV per magnetic atom of each other, so in this method the crystal would order only below about 10 K, if at all, unless other pairs of spins couple more strongly.", "The crystal's relaxation moved far from the starting structure.", "Another structure of this formula, one from the Materials Project in space group Pc, lies 47 meV per atom below the crystal.", "The magnetic order is undecided, since the lowest states are too close to rank with confidence. One of them has opposed spins and no net moment, and the values are for another.", "No state is clearly lower than this one, of those found from 12 collinear starts. The list's distances and energies, per magnetic atom, are from rougher runs with fewer k-points, on the structure relaxed from parallel spins. With the full k-points, and relaxed only where that promised a gain, the best other state (spins opposed in half of the pairs at 5.68 Å, half at 5.74 Å and none at 7.04 Å) lies 0.2 meV per magnetic atom lower. That is so slight that parallel spins are shown by convention. The gap depends on the order: in r²SCAN+U+rVV10 and on the same k-points, another state, with opposed spins and no net moment, has a gap that is 0.11 eV wider. The list leaves out further states, from 0.0 up. The atoms that count as magnetic here are half of the V.", "The electrons with a U may settle in several states, and this is the lowest that a search found in this cell."]}}